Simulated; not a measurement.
{"series": "The ions of MoO2(NMe2)ₙ, in the gas", "what_changes": "the number of NMe2 ligands, n", "about": "These values are gathered from the members' own records, and the series may have further members that aren't given here. A pair of members is compared in the methods that have both. The methods disagree on it if two put it in opposite orders, each by more than any stated margin, and it's otherwise too close to tell if one is within that margin. Signs are counted likewise. A percentage is null where the mean size is within the margin. Agreement between methods doesn't show that they're right.", "quantities": [{"quantity": "the vertical ionisation energy, in eV", "methods_and_checks": ["Single points in PySCF, in a triple-zeta basis with diffuse functions (quadruple zeta for CCSD(T)), on ωB97X-D3(BJ) structures, with a shared spin–orbit shift and, unless the value is vertical, zero-point energy. A member may never have been made. The check that follows covers only the members that are marked as within it. On 24 measured vertical ionisation energies of transition metals' compounds (d⁰ and d¹⁰ halides and oxides, metallocenes and two carbonyls), ωB97M-V is off by a mean of 0.22 eV (2.3%), which passes the limit of 5% that was set beforehand, as do its trends."], "members": [{"member": "MoO2", "note": "In the reference determinant of B2GP-PLYP-D3(BJ), MoO2⁺ at the neutral's structure is a mixture of spins (⟨S²⟩ is 1.34, against 0.75 for a pure doublet), which makes B2GP-PLYP-D3(BJ) less sure.", "ωB97M-V": 8.78, "PBE0-D3(BJ)": 8.85, "r²SCAN-D4": 8.77, "B2GP-PLYP-D3(BJ)": 9.39, "CCSD(T)": 8.55}, {"member": "MoO2(NMe2)", "ωB97M-V": 8.38, "PBE0-D3(BJ)": 8.31, "r²SCAN-D4": 8.16, "B2GP-PLYP-D3(BJ)": 7.96, "CCSD(T)": 8.18}, {"member": "MoO2(NMe2)2", "note": "In the reference determinant of B2GP-PLYP-D3(BJ), MoO2(NMe2)2⁺ at the neutral's structure is a mixture of spins (⟨S²⟩ is 1.01, against 0.75 for a pure doublet), which makes B2GP-PLYP-D3(BJ) less sure.", "ωB97M-V": 8.26, "PBE0-D3(BJ)": 8.01, "r²SCAN-D4": 7.84, "B2GP-PLYP-D3(BJ)": 8.3}], "agreement": {"margin": 0.05, "all methods": {"on_each_member's_sign": {"agree": 3, "disagree": 0}, "on_each_pair's_order": {"agree": 2, "disagree": 1}}, "PBE0-D3(BJ) against ωB97M-V": {"on_each_member's_sign": {"agree": 3, "disagree": 0}, "on_each_pair's_order": {"agree": 3, "disagree": 0}, "mean_difference": -0.0833, "mean_absolute_difference_as_percent_of_the_mean_size": 1.5, "mean_absolute_difference_in_changes_between_members_as_percent_of_their_mean_size": 61.5}, "r²SCAN-D4 against ωB97M-V": {"on_each_member's_sign": {"agree": 3, "disagree": 0}, "on_each_pair's_order": {"agree": 3, "disagree": 0}, "mean_difference": -0.217, "mean_absolute_difference_as_percent_of_the_mean_size": 2.6, "mean_absolute_difference_in_changes_between_members_as_percent_of_their_mean_size": 78.8}, "B2GP-PLYP-D3(BJ) against ωB97M-V": {"on_each_member's_sign": {"agree": 3, "disagree": 0}, "on_each_pair's_order": {"agree": 2, "disagree": 1}, "mean_difference": 0.0767, "mean_absolute_difference_as_percent_of_the_mean_size": 4.2, "mean_absolute_difference_in_changes_between_members_as_percent_of_their_mean_size": 198.1}, "CCSD(T) against ωB97M-V": {"on_each_member's_sign": {"agree": 2, "disagree": 0}, "on_each_pair's_order": {"agree": 1, "disagree": 0}, "mean_difference": -0.215, "mean_absolute_difference_as_percent_of_the_mean_size": 2.5, "mean_absolute_difference_in_changes_between_members_as_percent_of_their_mean_size": 7.5}}}, {"quantity": "the adiabatic ionisation energy, in eV", "methods_and_checks": ["Single points in PySCF, in a triple-zeta basis with diffuse functions (quadruple zeta for CCSD(T)), on ωB97X-D3(BJ) structures, with a shared spin–orbit shift and, unless the value is vertical, zero-point energy. A member may never have been made. Each ion has the lowest form that any start reached. Other isomers weren't searched for, and may lie lower. The check that follows covers only the members that are marked as within it. On 23 measured adiabatic ionisation energies of transition metals' compounds (small oxides, carbonyls, Cp compounds and three monofluorides), ωB97M-V is off by a mean of 0.22 eV (2.9%), which passes the limit of 5% that was set beforehand, as do its trends."], "members": [{"member": "MoO2", "note": "It's within the check. In the reference determinant of B2GP-PLYP-D3(BJ), MoO2⁺ is a mixture of spins (⟨S²⟩ is 0.91, against 0.75 for a pure doublet), which makes B2GP-PLYP-D3(BJ) less sure.", "ωB97M-V": 8.63, "PBE0-D3(BJ)": 8.69, "r²SCAN-D4": 8.65, "B2GP-PLYP-D3(BJ)": 8.6, "CCSD(T)": 8.46}, {"member": "MoO2(NMe2)", "ωB97M-V": 8.09, "PBE0-D3(BJ)": 7.97, "r²SCAN-D4": 7.85, "B2GP-PLYP-D3(BJ)": 7.66, "CCSD(T)": 7.89}, {"member": "MoO2(NMe2)2", "note": "In the reference determinant of B2GP-PLYP-D3(BJ), MoO2(NMe2)2⁺ is a mixture of spins (⟨S²⟩ is 0.96, against 0.75 for a pure doublet), which makes B2GP-PLYP-D3(BJ) less sure.", "ωB97M-V": 7.96, "PBE0-D3(BJ)": 7.79, "r²SCAN-D4": 7.65, "B2GP-PLYP-D3(BJ)": 8.02}], "agreement": {"margin": 0.05, "all methods": {"on_each_member's_sign": {"agree": 3, "disagree": 0}, "on_each_pair's_order": {"agree": 2, "disagree": 1}}, "PBE0-D3(BJ) against ωB97M-V": {"on_each_member's_sign": {"agree": 3, "disagree": 0}, "on_each_pair's_order": {"agree": 3, "disagree": 0}, "mean_difference": -0.0767, "mean_absolute_difference_as_percent_of_the_mean_size": 1.4, "mean_absolute_difference_in_changes_between_members_as_percent_of_their_mean_size": 34.3}, "r²SCAN-D4 against ωB97M-V": {"on_each_member's_sign": {"agree": 3, "disagree": 0}, "on_each_pair's_order": {"agree": 3, "disagree": 0}, "mean_difference": -0.177, "mean_absolute_difference_as_percent_of_the_mean_size": 2.3, "mean_absolute_difference_in_changes_between_members_as_percent_of_their_mean_size": 49.3}, "B2GP-PLYP-D3(BJ) against ωB97M-V": {"on_each_member's_sign": {"agree": 3, "disagree": 0}, "on_each_pair's_order": {"agree": 2, "disagree": 1}, "mean_difference": -0.133, "mean_absolute_difference_as_percent_of_the_mean_size": 2.1, "mean_absolute_difference_in_changes_between_members_as_percent_of_their_mean_size": 73.1}, "CCSD(T) against ωB97M-V": {"on_each_member's_sign": {"agree": 2, "disagree": 0}, "on_each_pair's_order": {"agree": 1, "disagree": 0}, "mean_difference": -0.185, "mean_absolute_difference_as_percent_of_the_mean_size": 2.2, "mean_absolute_difference_in_changes_between_members_as_percent_of_their_mean_size": 5.6}}}, {"quantity": "the adiabatic electron affinity, in eV", "methods_and_checks": ["Single points in PySCF, in a triple-zeta basis with diffuse functions (quadruple zeta for CCSD(T)), on ωB97X-D3(BJ) structures, with a shared spin–orbit shift and, unless the value is vertical, zero-point energy. A member may never have been made. Each ion has the lowest form that any start reached. Other isomers weren't searched for, and may lie lower. The check that follows covers only the members that are marked as within it. On 36 measured adiabatic electron affinities of transition metals' compounds (mostly oxides and carbonyls, with only two halides), ωB97M-V is off by a mean of 0.20 eV (9.8%), which passes the limit of 12% that was set beforehand, as do its trends."], "members": [{"member": "MoO2", "note": "It's within the check.", "ωB97M-V": 2.09, "PBE0-D3(BJ)": 2.06, "r²SCAN-D4": 1.97, "B2GP-PLYP-D3(BJ)": 1.87, "CCSD(T)": 2.07}, {"member": "MoO2(NMe2)", "ωB97M-V": 1.62, "PBE0-D3(BJ)": 1.4, "r²SCAN-D4": 1.32, "B2GP-PLYP-D3(BJ)": 1.43, "CCSD(T)": 1.58}, {"member": "MoO2(NMe2)2", "ωB97M-V": 1.11, "PBE0-D3(BJ)": 0.93, "r²SCAN-D4": 0.8, "B2GP-PLYP-D3(BJ)": 0.68}], "agreement": {"margin": 0.05, "all methods": {"on_each_member's_sign": {"agree": 3, "disagree": 0}, "on_each_pair's_order": {"agree": 3, "disagree": 0}}, "PBE0-D3(BJ) against ωB97M-V": {"on_each_member's_sign": {"agree": 3, "disagree": 0}, "on_each_pair's_order": {"agree": 3, "disagree": 0}, "mean_difference": -0.143, "mean_absolute_difference_as_percent_of_the_mean_size": 8.9, "mean_absolute_difference_in_changes_between_members_as_percent_of_their_mean_size": 19.4}, "r²SCAN-D4 against ωB97M-V": {"on_each_member's_sign": {"agree": 3, "disagree": 0}, "on_each_pair's_order": {"agree": 3, "disagree": 0}, "mean_difference": -0.243, "mean_absolute_difference_as_percent_of_the_mean_size": 15.1, "mean_absolute_difference_in_changes_between_members_as_percent_of_their_mean_size": 19.4}, "B2GP-PLYP-D3(BJ) against ωB97M-V": {"on_each_member's_sign": {"agree": 3, "disagree": 0}, "on_each_pair's_order": {"agree": 3, "disagree": 0}, "mean_difference": -0.28, "mean_absolute_difference_as_percent_of_the_mean_size": 17.4, "mean_absolute_difference_in_changes_between_members_as_percent_of_their_mean_size": 24.5}, "CCSD(T) against ωB97M-V": {"on_each_member's_sign": {"agree": 2, "disagree": 0}, "on_each_pair's_order": {"agree": 1, "disagree": 0}, "mean_difference": -0.03, "mean_absolute_difference_as_percent_of_the_mean_size": 1.6, "mean_absolute_difference_in_changes_between_members_as_percent_of_their_mean_size": 4.3}}}, {"quantity": "the peak of the total cross section for ionisation by electrons, in Å²", "methods_and_checks": ["The binary-encounter-Bethe (BEB) model, on PySCF's Hartree–Fock orbitals with its threshold moved to DFT's ionisation energy, or on G₀W₀'s levels from ωB97X-D3(BJ). Both have core potentials beyond Ne. On 1 measured peak cross section of a transition metal's compound, BEB on Hartree–Fock's levels is off by 0.30 Å² (2.0%), but that is too few to judge."], "members": [{"member": "MoO2", "BEB on Hartree–Fock's levels": 7.2, "BEB on G₀W₀'s levels": 8.56}, {"member": "MoO2(NMe2)", "BEB on Hartree–Fock's levels": 13.7, "BEB on G₀W₀'s levels": 16.1}, {"member": "MoO2(NMe2)2", "BEB on Hartree–Fock's levels": 21.0, "BEB on G₀W₀'s levels": 24.7}], "agreement": {"BEB on G₀W₀'s levels against BEB on Hartree–Fock's levels": {"on_each_member's_sign": {"agree": 3, "disagree": 0}, "on_each_pair's_order": {"agree": 3, "disagree": 0}, "mean_difference": 2.49, "mean_absolute_difference_as_percent_of_the_mean_size": 17.8, "mean_absolute_difference_in_changes_between_members_as_percent_of_their_mean_size": 17.0}}}, {"quantity": "the mean static electronic polarisability, in Å³", "methods_and_checks": ["ωB97M-V without its VV10 term, in PySCF, with all electrons in x2c-TZVPPall and diffuse functions. The polarisability is the electronic part alone, from the dipole in small static fields. The check that follows covers only the members that are marked as within it. On 16 measured polarisabilities (of hydrides, halides, three metallocenes and OsO4), ωB97M-V is off by a mean of 0.31 Å³ (3.6%), which passes the limit of 6% that was set beforehand, as do its trends."], "members": [{"member": "MoO2", "ωB97M-V": 7.73}, {"member": "MoO2(NMe2)", "ωB97M-V": 12.2}, {"member": "MoO2(NMe2)2", "ωB97M-V": 17.6}]}]}